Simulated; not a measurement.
{"formula": "Ba2ScMg2Bi4", "space_group": "C2/m", "property": "orbital make-up of the electronic states", "method": {"name": "r²SCAN+rVV10, with Löwdin's projections of the states", "program": "our DFT code", "known_error": "In our tests on 61 crystals, our DFT code and VASP agreed within 0.05 eV on a centre and 1 point on a share nine times in ten, but another choice of orbitals often changes a share by 10 to 60% of itself, and typically moves a centre by 0.1 eV, or by 0.3 for an early metal's d and 0.7 for a metal's p."}, "notes": ["Our DFT code projects the states on free atoms' orbitals, made orthogonal by Löwdin's method, and our own script averages over energy, so counts and shares are approximate.", "A shell's centre is the mean energy of the middle 80% of its filled states, over all its element's atoms, and its marks are the means around their 10% and 90% points. Its count includes its share of the bonds, so a formally empty shell has one too.", "Energies are from the Fermi level, and states are counted down to −17 eV. A shell may have gaps between its marks, so its centre is a mean and needn't be a level. Weight in a distant band can pull a mark far out, and the centre too.", "Densities of states are of both spins, and are converged to about 5%, except beside narrow peaks and in dips. Those at the Fermi level are averaged over about 0.1 eV, so beside a steep edge they take in its tail.", "The rest of the states lies in shells that aren't named, such as most elements' outer s, or in no orbital, as between the atoms. Most metals' empty p shells aren't projected on, so their neighbours' counts and shares take in part of that weight.", "The empty d shell of Ba is projected on for the shares, and not for the counts.", "The d shells of Ba and Sc are wide enough to take in part of the neighbours' states, so their weight in the filled states and at the Fermi level can be too high.", "These states are calculated without spin–orbit coupling, which would split Ba 5p and Bi 6p."], "structure": {"cell": {"a": 16.731, "b": 4.802, "c": 7.675, "beta": 108.99}, "sites": [["Ba", "4i", 0.1344, 0, 0.5893], ["Sc", "2a", 0, 0, 0], ["Mg", "4i", 0.33, 0, 0.0093], ["Bi", "4i", 0.2002, 0, 0.2034], ["Bi", "4i", 0.4986, 0, 0.7427]], "relaxed_in": "r²SCAN+rVV10", "starting_structure": "a calculated one from the Alexandria database"}, "values": {"filled_shells": {"Ba 5p": {"electrons_per_atom": 6.0, "centre_eV": -13.9, "lower_mark_eV": -14.1, "upper_mark_eV": -13.6}, "Sc 3d": {"electrons_per_atom": 1.7, "centre_eV": -1.73, "lower_mark_eV": null, "upper_mark_eV": -0.6}, "Bi 6s": {"electrons_per_atom": 1.8, "centre_eV": -10.5, "lower_mark_eV": -11.0, "upper_mark_eV": -9.0}, "Bi 6p": {"electrons_per_atom": 4.5, "centre_eV": -1.98, "lower_mark_eV": -3.6, "upper_mark_eV": -0.7}}, "states_at_the_fermi_level_per_eV_per_atom": 0.16, "mean_states_per_eV_per_atom_in_ranges_from_the_fermi_level": {"−1.5 to 0 eV": 0.57, "−0.3 to 0 eV": 0.21, "0 to 0.3 eV": 0.16, "0 to 1.5 eV": 0.47}, "shares_at_the_fermi_level_percent": {"Bi 6p": 64, "Sc 3d": 20, "Ba 5d": 10, "Bi 6s": 2, "the rest": 4}, "states_at_the_fermi_level_per_eV_per_atom_of_its_element": {"Ba 5d": 0.072, "Sc 3d": 0.29, "Bi 6s": 0.005, "Bi 6p": 0.23}}, "ground_state": {"method": "r²SCAN+rVV10", "program": "our DFT code", "energy_above_hull_meV_per_atom": 27, "magnetic_order": "none"}, "notes_on_the_results": {"notes": ["Part of Sc 3d lies far down, among the s bands, which pull its lower mark down to −5.5 eV, so that isn't given as a value.", "Within 1.5 eV of the Fermi level the density of states, per eV and atom and averaged over about 0.1 eV, is highest (1.67) at +1.40 eV. Within 1.5 eV of the Fermi level it is lowest (0.097) at +0.70 eV.", "The remaining notes are on the crystal's structure and ground state.", "Spin–orbit coupling takes the ground state's density of states at the Fermi level from 0.16 to 0.21 per eV per atom."]}, "run_times": {"this_property": ["Our DFT code, r²SCAN+rVV10 single point with density of states, 2 runs (9 atoms, 320 k-points, 1,764-point k-mesh for the density of states): 56 to 61 s each on 16 vCPUs (AMD EPYC).", "Of these, the runs added for the analysis of the shells (methods run: r²SCAN+rVV10) used 15 vCPU-minutes.", "Of these, the runs added for the analysis of the Fermi level (methods run: r²SCAN+rVV10) used 16 vCPU-minutes.", "A calculation may also rest on runs that weren't added for it."]}}